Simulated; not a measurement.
{"material": "Pm-3m TbMg(110) on P4₂/mnm RuO₂(100)", "family": "joints between two conductors", "design": {"substrate": "RuO2", "film": "TbMg", "fit": 1}, "method": "One abrupt interface between two stoichiometric slabs in vacuum, at 0 K, with the film strained to the substrate. Indices are on the axes of each space group's standard setting. Each crystal was relaxed beforehand in r²SCAN+rVV10 in VASP. The learned potential PET-MAD ranked its faces and endings, and with D3 chose the arrangement, and but for magnetic metals and some other magnets set the film's thinning and inner displacements and each slab's far face, which DFT holds as they are. r²SCAN+rVV10 in our DFT code (PAW, 480 eV, dipole correction) relaxed up to 6 Å on each side of the interface, and the same atoms of each slab alone, for up to three pairs of endings. The values are those of the pair with the highest work of separation less the cost of its two cuts, which is the potential's less what the bare slabs gain in DFT.", "check_against_measurements": {"summary": "The works were compared with published values for 30 pairs. The 6 pairs of solid elements, whose values rest on estimated surface energies, were 0.27 J/m² off (root mean square), but the 24 of a metal on a carbide, nitride or boride, mostly measured as liquid drops and then raised by 28% (the median by which the solid metals' calculated surface energies exceed their liquids' measured surface tensions), were 1.3 J/m² too high on average, and their differences hardly beat predicting none (1.15 against 1.26 J/m²). The work functions of 41 faces, nearly all of elements, were 0.31 eV off, and 0.11 eV too low on average. Works between other compounds, and the distance, are unchecked. About a fifth of the library was added after this comparison: most of its magnets, ordered alloys and semimetals, every crystal of over 24 atoms, and those with Pr, Nd or a noble gas.", "properties": {"work of separation": {"bar": "missed, with an error in a change of 1.18 J/m², against a bar of 0.45 and 1.44 for predicting no change", "least_change_taken_as_resolved": "1.45 J/m²"}, "contact potential": {"bar": "missed, with an error in a change of 0.41 eV, against a bar of 0.30 and 0.82 for predicting no change", "least_change_taken_as_resolved": "0.45 eV"}}}, "known_limit": "Where our DFT code holds a lanthanide's 4f shell in the core, it uses pslibrary's PAW files with an added f projector. That projector was set by agreement with VASP, so a repeat in VASP isn't wholly independent.", "warnings": ["The 4f electrons of Tb are held in the core, as for a trivalent atom, by pslibrary's PAW files with an added f projector that was set by agreement with VASP.", "Nothing tests how far the two crystals would react in time, or whether this interface could be grown. Other faces, endings or oxygen contents can give very different values."], "caution": "Some of these results are doubtful; see the notes after them.", "substrate": {"formula": "RuO2", "space_group": "P4_2/mnm", "lattice_lengths_A": [4.469, 4.469, 3.11], "face": "(100)", "cells_in_the_ending": 1, "outer_planes_before_relaxing": "O, Ru at 0.9 Å, O at 1.7 Å, O at 2.2 Å", "on_the_relaxed_bare_face": "each element's outermost atom lies at a depth of 0.0 Å for O and 0.9 Å for Ru", "bare_work_function_eV": 5.8}, "film": {"formula": "TbMg", "space_group": "Pm-3m", "lattice_lengths_A": [3.788, 3.788, 3.788], "face": "(110)", "cells_in_the_ending": 1, "outer_planes_before_relaxing": "TbMg, TbMg at 2.7 Å", "on_the_relaxed_bare_face": "each element's outermost atom lies at a depth of 0.0 Å for Mg and 0.3 Å for Tb", "note": "The lattice lengths are the unstrained crystal's, and the bare levels the strained film's.", "bare_work_function_eV": 3.66}, "fit": "2 cells of TbMg(110) on 3 of RuO₂(100), with [1-10] along [01-1], in 41.7 Å² and 74 atoms; the film is strained by +2.1% and +0.5% in the plane and −0.4% along its normal", "values": {"work_of_separation_J_per_m2": 6.56, "shortest_distance_across_A": 1.94, "contact_potential_eV": -2.14}, "standard_errors": {}, "definitions": {"work_of_separation_J_per_m2": "The energy to part the interface into two relaxed slabs, with the film still strained.", "shortest_distance_across_A": "The shortest distance between an atom of the substrate and one of the film.", "contact_potential_eV": "The film's work function less the substrate's, on the bare faces that join."}, "search": ["the learned potential PET-MAD, with D3's dispersion, relaxed 32 placings, and has a work of separation of 6.00 J/m² for this one", "RuO₂ ends, before relaxing and in one cell of its face, in O, Ru at 0.9 Å, O at 1.7 Å, O at 2.2 Å", "TbMg ends, before relaxing and in one cell of its face, in TbMg, TbMg at 2.7 Å", "the potential has no spin, and was given Y in place of Tb"], "other_endings": [], "bonding": "shortest distance across 1.94 Å (Mg–O, the film's atom first); contacts within 1.17 times their covalent radii and 0.7 Å of both atoms' shortest: Mg–O 14.4 per nm² at 1.94–2.07 Å, Tb–O 21.6 per nm² at 2.11–2.62 Å, Mg–Ru 2.4 per nm² at 2.66 Å, Tb–Ru 4.8 per nm² at 2.80–2.81 Å", "structure": {"cell_A": [[3.11, 4.469, 0.0], [-6.22, 4.469, 0.0], [0.0, 0.0, 38.4]], "symbols": "O Ru O O Ru O O Ru O O Ru O O Ru O O Ru O O Ru O O Ru O O Ru O O Ru O O Ru O O Ru O O Ru O O Ru O O Ru O O Ru O O Ru O O Ru O Tb Mg Tb Mg Tb Mg Tb Mg Tb Mg Tb Mg Tb Mg Tb Mg Tb Mg Tb Mg", "substrate_atoms": 54, "positions_from_the_learned_potential_A": [[-3.11, 6.06, 6.89], [-1.56, 6.63, 7.82], [-3.11, 7.6, 8.66], [-1.55, 5.34, 9.19], [-3.11, 4.47, 10.06], [-4.66, 3.6, 10.93], [-3.11, 5.84, 11.44], [-1.56, 6.7, 12.3], [-3.11, 7.57, 13.17], [-1.56, 5.34, 13.67], [-3.12, 4.47, 14.54], [-4.66, 3.6, 15.42], [-3.13, 5.83, 15.94], [-1.59, 6.7, 16.8], [-3.08, 7.64, 17.69], [-1.63, 5.35, 18.3], [-3.55, 4.54, 18.63], [-0.05, 6.64, 21.51], [-0.0, 1.59, 6.89], [-4.67, 6.63, 7.82], [0.0, 3.13, 8.66], [-4.67, 5.34, 9.19], [0.0, 0.01, 10.06], [1.56, 3.6, 10.93], [0.0, 1.37, 11.44], [1.56, 2.23, 12.3], [-0.0, 3.1, 13.17], [-4.67, 5.34, 13.67], [-6.21, 4.48, 14.54], [1.57, 3.61, 15.36], [0.02, 1.37, 15.92], [1.56, 2.33, 16.77], [-0.03, 3.23, 17.48], [-4.88, 5.83, 18.57], [-0.03, 0.03, 19.42], [-2.75, 7.48, 21.19], [-0.0, 6.06, 6.89], [-1.56, 2.16, 7.82], [-3.11, 3.13, 8.66], [1.56, 5.34, 9.19], [0.0, 4.47, 10.06], [-1.55, 3.6, 10.93], [0.0, 5.84, 11.44], [-1.56, 2.23, 12.3], [-3.11, 3.1, 13.17], [1.56, 5.34, 13.67], [-0.0, 4.47, 14.53], [-1.58, 3.57, 15.35], [-0.02, 5.8, 15.94], [-1.55, 2.25, 16.74], [-3.09, 3.01, 17.7], [-1.34, 1.32, 18.55], [0.49, 4.42, 18.81], [-0.46, 3.54, 20.51], [-1.56, 4.47, 31.34], [-1.56, 7.82, 31.51], [-0.0, 6.7, 28.85], [-3.11, 5.59, 28.76], [-1.56, 4.47, 26.14], [-1.56, 7.82, 26.14], [0.01, 6.61, 23.6], [-3.26, 5.43, 23.55], [-1.57, 5.44, 20.42], [-4.08, 3.83, 21.02], [1.55, 2.23, 31.34], [1.55, 5.59, 31.51], [3.11, 4.47, 28.85], [0.0, 3.35, 28.76], [-4.67, 6.7, 26.14], [1.55, 5.58, 26.14], [-3.15, 8.79, 23.05], [-0.03, 3.23, 23.56], [1.44, 2.39, 20.55], [-1.56, 1.97, 20.48]], "relaxed_positions_A": [[-3.11, 6.06, 6.89], [-1.56, 6.63, 7.82], [-3.11, 7.6, 8.66], [-1.55, 5.34, 9.19], [-3.11, 4.47, 10.06], [-4.66, 3.6, 10.93], [-3.11, 5.84, 11.44], [-1.56, 6.7, 12.3], [-3.11, 7.57, 13.17], [-1.56, 5.34, 13.67], [-3.11, 4.47, 14.52], [-4.65, 3.6, 15.39], [-3.08, 5.83, 15.93], [-1.59, 6.77, 16.83], [-3.15, 7.65, 17.66], [-1.86, 5.47, 18.41], [-3.76, 4.55, 18.29], [-0.18, 6.95, 21.21], [-0.0, 1.59, 6.89], [-4.67, 6.63, 7.82], [0.0, 3.13, 8.66], [-4.67, 5.34, 9.19], [0.0, 0.01, 10.06], [1.56, 3.6, 10.93], [0.0, 1.37, 11.44], [1.56, 2.23, 12.3], [0.0, 3.1, 13.17], [-4.67, 5.34, 13.67], [-6.21, 4.45, 14.54], [1.56, 3.54, 15.36], [0.01, 1.31, 15.95], [1.54, 2.29, 16.8], [-0.03, 3.23, 17.47], [-4.81, 6.11, 18.83], [-0.0, 0.18, 18.88], [-2.63, 7.39, 22.17], [-0.0, 6.06, 6.89], [-1.56, 2.16, 7.82], [-3.11, 3.13, 8.66], [1.56, 5.34, 9.19], [0.0, 4.47, 10.06], [-1.55, 3.6, 10.93], [0.0, 5.84, 11.44], [-1.56, 2.23, 12.3], [-3.11, 3.1, 13.17], [1.56, 5.34, 13.67], [-0.01, 4.45, 14.53], [-1.57, 3.53, 15.31], [-0.04, 5.77, 15.96], [-1.55, 2.25, 16.71], [-3.03, 3.07, 17.55], [-1.44, 1.54, 18.64], [0.47, 4.51, 18.73], [-0.42, 3.49, 20.42], [-1.87, 4.71, 31.35], [-1.87, 8.07, 31.52], [-0.31, 6.95, 28.86], [-3.42, 5.83, 28.77], [-1.86, 4.71, 26.15], [-1.86, 8.06, 26.15], [-0.32, 7.05, 23.36], [-3.37, 5.9, 23.4], [-1.55, 5.32, 20.49], [-4.56, 4.0, 20.85], [1.24, 2.48, 31.35], [1.24, 5.83, 31.52], [2.8, 4.71, 28.86], [-0.31, 3.6, 28.77], [-4.97, 6.95, 26.15], [1.25, 5.83, 26.15], [-3.24, 9.11, 23.45], [-0.24, 3.64, 23.51], [1.66, 2.84, 20.65], [-1.52, 1.91, 20.61]], "largest_force_eV_per_A": 0.084}, "notes_on_the_results": {"warnings": ["The joined cell has rearranged, moving an atom of O in RuO₂ by 3.2 Å, and another search could end elsewhere.", "The crystals have begun to react or mix, and the values include that. These atoms have lost at least half of their shortest bonds to their own crystal, and are bonded to the other: 3 O of RuO₂ (from Ru to Mg)."]}, "run_times": ["structure search with the learned potential PET-MAD and D3 (74 atoms): 191 s on 16 vCPUs (Intel Xeon).", "r²SCAN+rVV10 relaxation of a slab in our DFT code, 3 runs (20 to 74 atoms): 15 to 304 s each on 16 vCPUs (AMD EPYC).", "r²SCAN+rVV10 single point of a slab in our DFT code, 3 runs (20 to 74 atoms): 23 to 120 s each on 16 vCPUs (AMD EPYC, Intel Xeon)."]}